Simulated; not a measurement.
{"formula": "NaBaBO3", "space_group": "C2/m", "property": "Seebeck coefficient against doping and temperature", "of": {"carriers": "holes"}, "method": {"name": "Boltzmann equation at a constant relaxation time, on HSE06's bands with spin–orbit coupling, as our own script fitted them to its levels and r²SCAN's", "program": "The DFT code and BoltzTraP2 26.3.1", "known_error": "In our only tests with gaps over 1 eV in r²SCAN, on three oxides and TiCoSb, whose gaps reach 2.2 eV, it fell short of all 14 measured coefficients, typically by a third."}, "notes": ["BoltzTraP2 interpolated the bands from 192 k-points that symmetry leaves distinct, and misses further points near the edges by about 1 meV.", "Each mass is that of one parabolic band with as many holes and the same conductivity or Seebeck coefficient.", "The values without an axis are for grains of all orientations side by side. In so low a symmetry the axes are the conductivity's principal ones, which are found anew at each doping and temperature.", "While one sign of carrier conducts, the coefficient depends on how the relaxation time changes with energy, and not on its length. The second set of values has scattering in proportion to the density of states, which in doped crystals missed measurements by more, nearly always falling short, and sometimes had the wrong sign.", "Doping only moves the Fermi level in the static crystal's bands, which is crude at 10²¹ per cm³. Phonon drag and polarons are left out, and whether the crystal can be so doped or so heated isn't calculated.", "The remaining notes are on the crystal's structure and ground state.", "The gap in r²SCAN is typically 20 to 30% too narrow, by our tests."], "caution": "Some of these results are doubtful; see the notes after them.", "values": {"net_doping_per_cm3": [1e+18, 1e+19, 1e+20, 1e+21], "seebeck_coefficient_microvolt_per_K": {"300 K": [717, 519, 323, 144], "600 K": [804, 606, 408, 215], "900 K": [840, 642, 444, 247]}, "seebeck_coefficient_with_scattering_by_density_of_states_microvolt_per_K": {"300 K": [657, 459, 266, 100], "600 K": [751, 552, 355, 166], "900 K": [802, 604, 406, 213]}, "seebeck_coefficient_by_axis_microvolt_per_K": {"best conducting": {"300 K": [717, 519, 323, 145], "600 K": [805, 607, 409, 216], "900 K": [841, 643, 445, 247]}, "second": {"300 K": [724, 526, 329, 148], "600 K": [806, 608, 410, 216], "900 K": [841, 642, 444, 246]}, "third": {"300 K": [689, 490, 294, 115], "600 K": [783, 585, 388, 201], "900 K": [832, 634, 436, 242]}}, "conductivity_over_relaxation_time_1e18_per_ohm_m_s": {"300 K": [0.0052, 0.052, 0.52, 4.7], "600 K": [0.0042, 0.042, 0.42, 4.0], "900 K": [0.0034, 0.034, 0.34, 3.3]}, "conductivity_over_relaxation_time_by_axis_1e18_per_ohm_m_s": {"best conducting": {"300 K": [0.0085, 0.085, 0.84, 7.8], "600 K": [0.0069, 0.069, 0.69, 6.5], "900 K": [0.0057, 0.057, 0.56, 5.4]}, "second": {"300 K": [0.0059, 0.059, 0.58, 5.5], "600 K": [0.0049, 0.049, 0.49, 4.7], "900 K": [0.004, 0.04, 0.4, 3.8]}, "third": {"300 K": [0.0013, 0.013, 0.12, 0.93], "600 K": [0.00083, 0.0083, 0.082, 0.72], "900 K": [0.00063, 0.0063, 0.063, 0.59]}}, "fermi_level_below_the_valence_band_top_eV": {"300 K": [-0.15, -0.09, -0.03, 0.05], "600 K": [-0.37, -0.25, -0.13, 0.01], "900 K": [-0.6, -0.42, -0.24, -0.05]}, "conductivity_mass_in_electron_masses": {"300 K": [5.4, 5.4, 5.4, 5.9], "600 K": [6.7, 6.7, 6.7, 7.1], "900 K": [8.2, 8.2, 8.2, 8.6]}, "seebeck_mass_in_electron_masses": {"300 K": [5.7, 5.7, 5.7, 5.8], "600 K": [5.5, 5.5, 5.5, 5.5], "900 K": [4.9, 4.9, 4.9, 4.7]}, "highest_power_factor_over_relaxation_time_1e10_W_per_m_K2_s": {"300 K": 9.9, "600 K": 18, "900 K": 20}, "doping_at_that_power_factor_per_cm3": {"300 K": 9e+20, "600 K": 1e+21, "900 K": 1e+21}, "seebeck_coefficient_at_that_power_factor_microvolt_per_K": {"300 K": 149, "600 K": 215, "900 K": 247}, "gap_of_these_bands_eV": 5.53}, "structure": {"cell": {"a": 9.569, "b": 5.561, "c": 6.155, "beta": 99.03}, "sites": [["Na", "2a", 0, 0, 0], ["Na", "2c", 0, 0, 0.5], ["Ba", "4i", 0.3336, 0, 0.2571], ["B", "4i", 0.332, 0, 0.7485], ["O", "4i", 0.2016, 0, 0.8198], ["O", "8j", 0.1024, 0.2857, 0.2896]], "relaxed_in": "r²SCAN", "starting_structure": "a measured one from the Crystallography Open Database"}, "ground_state": {"method": "r²SCAN", "program": "dft", "energy_above_hull_meV_per_atom": 0, "magnetic_order": "none"}, "notes_on_the_results": {"notes": ["The holes are so heavy that they may hop rather than move in bands, which the calculation assumes.", "The bands are r²SCAN's, corrected by a fit to HSE06's own levels at 47 k-points. Near the edges the fit misses a point that is left out of it by about 2 meV, on average.", "The bands have a gap of 5.53 eV, against a gap of 4.48 eV in r²SCAN with spin–orbit coupling.", "Within 0.3 eV of their top, the valence bands have maxima at Γ (one valley) and at Γ (one valley, 0.12 eV lower).", "The highest power factor is sought among the dopings of 10¹⁷ to 10²¹ per cm³ that give the coefficient the carriers' own sign, and leave the Fermi level within 0.5 eV of the gap. At 600 and 900 K it is still rising at one of those limits."]}, "run_times": {"this_property": ["r²SCAN+SOC single point with band energies, 6 runs (12 atoms, 48 k-points): from 6 s (bands at 16 k-points) to 23 s (bands at 52 k-points) on 16 vCPUs, summing to 76 s.", "Gaussian-process model of a hybrid's correction to the bands, 3 runs: 1 to 2 s each on 4 vCPUs (AMD EPYC), summing to 5 s.", "HSE06+SOC single point with band energies, 2 runs (12 atoms, 36 k-points, light settings): 90 s (bands at 15 k-points) and 1.7 min (bands at 19 k-points) on 16 vCPUs (Intel Xeon).", "BoltzTraP2, band interpolation and Boltzmann transport (12 atoms, 9 bands, 192 irreducible k-points): 6 s on 4 vCPUs (AMD EPYC).", "BoltzTraP2, band interpolation and search for valleys (12 atoms, 9 bands, 192 irreducible k-points): 3 s on 4 vCPUs (AMD EPYC).", "Together these used 72 vCPU-minutes."]}}